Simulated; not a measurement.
{"material": "amorphous Ta₀.₉Ge₀.₁O₂.₄₅ on Si", "family": "amorphous insulators on silicon, germanium and other cubic channels", "design": {"channel": "Si", "host": "Ta", "guest": "Ge", "share": 0.1, "nitrogen": 0}, "what": "one cell of amorphous Ta₀.₉Ge₀.₁O₂.₄₅", "formula": "Ta26Ge3O71", "method": "Quenched from the melt with the learned potential PET-MAD, which also gave the vibrations, and relaxed with its cell in r²SCAN (our DFT code). The gap with vibrations is from one snapshot, so its difference from the gap at rest is noisy. A gap is at Γ. It passes over one filled level for every 20 anions, and up to as many empty ones that are spread over fewer than ten atoms. The optical permittivity is from r²SCAN in VASP.", "check_against_measurements": {"summary": "This method failed its check, against internal photoemission from one group on 12 channels and photoemission from seven groups on silicon. Between channels, a change in the insulator's conduction edge over the channel's valence edge was 0.68 eV off (root mean square), where 0.5 was allowed and predicting no change gives 0.70. A change of insulator was 0.69 eV off for electrons, against 0.64, and 0.87 for holes, against 0.92. Without silica, both were about twice as far off as predicting no change. Against internal photoemission, the conduction edges of insulators other than silica lay 0.5 eV too low on silicon, on average, and 0.5 eV too high on germanium. Barriers for holes were 0.7 eV too high on average, and Al₂O₃'s and HfO₂'s on silicon 0.9 to 2.3 eV too high. Nine of the alloy channels weren't compared, SiGe among them. The channel's gap, which the barrier for electrons subtracts, is unchecked, as are the density, the permittivity and the bonds.", "properties": {}}, "caveats": ["By our own rule, a cell is partly crystallised if its cations' strongest Bragg peak is over half a perfect crystal's. Glassy ones have 0.15 to 0.4 of it, and some lie between.", "The hybrid's gaps of these glasses can miss those of real films by about 2 eV either way. Silica's is 9.9 eV against a measured 8.9 (Afanas'ev and Stesmans, 2000)."], "quench_ps": 13.8, "partly_crystallised": false, "density_g_cm3": 5.889, "optical_permittivity_zz": 3.33, "gap_ev": {"r2scan": 4.052, "hse06": 5.116, "dielectric_dependent_pbe0": 6.355, "dielectric_dependent_pbe0_with_vibrations": 6.167}, "cations": {"Ge": {"anions_around": 4.0, "median_bond_angstrom": 1.745}, "Ta": {"anions_around": 5.385, "median_bond_angstrom": 1.934}}, "largest_force_left_ev_angstrom": 0.022, "structure_from_learned_potential": {"lattice_angstrom": [[11.831, 0.0, 0.0], [0.0, 11.831, 0.0], [0.0, 0.0, 11.831]], "sites_fractional": [["Ge", 0.3576, 0.3447, 0.0444], ["Ta", 0.7355, 0.7063, 0.0687], ["Ge", 0.8461, 0.5738, 0.8265], ["Ta", 0.9089, 0.9085, 0.2174], ["Ta", 0.7615, 0.7911, 0.4419], ["O", 0.3264, 0.3966, 0.3361], ["O", 0.4256, 0.2203, 0.9925], ["Ta", 0.7846, 0.1713, 0.1432], ["O", 0.1096, 0.3433, 0.3688], ["O", 0.9794, 0.0515, 0.4711], ["O", 0.7735, 0.3097, 0.2416], ["O", 0.2458, 0.1569, 0.3846], ["O", 0.0007, 0.554, 0.5687], ["Ta", 0.4861, 0.0857, 0.1909], ["O", 0.9199, 0.6806, 0.7547], ["O", 0.3031, 0.4023, 0.9204], ["O", 0.627, 0.7576, 0.3532], ["O", 0.0288, 0.5456, 0.3422], ["O", 0.9997, 0.9766, 0.095], ["O", 0.7992, 0.9294, 0.3475], ["O", 0.7833, 0.8321, 0.1598], ["O", 0.7054, 0.6818, 0.5578], ["Ta", 0.6483, 0.9574, 0.9536], ["O", 0.5162, 0.5279, 0.3043], ["Ta", 0.8233, 0.0332, 0.4927], ["O", 0.6021, 0.173, 0.6904], ["Ta", 0.0071, 0.4303, 0.4613], ["Ta", 0.0345, 0.6971, 0.6413], ["O", 0.807, 0.3116, 0.6899], ["O", 0.1746, 0.6644, 0.6942], ["O", 0.8665, 0.7028, 0.3755], ["O", 0.8067, 0.6053, 0.964], ["O", 0.916, 0.19, 0.8229], ["O", 0.6696, 0.4369, 0.5107], ["O", 0.9761, 0.7532, 0.1778], ["Ta", 0.5625, 0.6637, 0.2432], ["Ta", 0.9643, 0.3219, 0.7444], ["O", 0.1139, 0.1673, 0.2077], ["O", 0.1632, 0.1275, 0.9712], ["O", 0.6579, 0.2417, 0.8852], ["Ta", 0.5171, 0.2107, 0.8162], ["O", 0.4877, 0.9425, 0.6601], ["O", 0.5414, 0.8393, 0.884], ["O", 0.4217, 0.0997, 0.5329], ["O", 0.1706, 0.0344, 0.5842], ["Ta", 0.0759, 0.9198, 0.5007], ["Ta", 0.7584, 0.1732, 0.7645], ["Ta", 0.6454, 0.55, 0.6127], ["O", 0.3471, 0.0446, 0.1002], ["O", 0.5756, 0.7115, 0.0845], ["Ta", 0.227, 0.2811, 0.2791], ["O", 0.6641, 0.9447, 0.5053], ["O", 0.0181, 0.8831, 0.3369], ["Ta", 0.2714, 0.1437, 0.5365], ["O", 0.2645, 0.2784, 0.6116], ["O", 0.374, 0.748, 0.7401], ["O", 0.7176, 0.6153, 0.2012], ["O", 0.2909, 0.4837, 0.6969], ["O", 0.9195, 0.2244, 0.0592], ["Ta", 0.3086, 0.7625, 0.3812], ["Ta", 0.2807, 0.3386, 0.7727], ["O", 0.5543, 0.979, 0.0872], ["O", 0.4951, 0.0136, 0.3328], ["O", 0.9348, 0.4567, 0.8249], ["O", 0.7136, 0.0259, 0.8269], ["O", 0.5661, 0.3189, 0.3501], ["Ta", 0.3189, 0.0826, 0.9499], ["O", 0.7462, 0.1714, 0.4362], ["Ta", 0.508, 0.966, 0.4943], ["O", 0.3991, 0.2257, 0.2313], ["O", 0.8137, 0.0828, 0.6381], ["O", 0.4857, 0.0481, 0.8753], ["O", 0.4917, 0.5798, 0.6295], ["O", 0.2327, 0.3318, 0.1246], ["O", 0.6219, 0.1664, 0.1788], ["O", 0.2967, 0.9433, 0.8734], ["O", 0.1229, 0.3164, 0.7934], ["O", 0.8626, 0.3958, 0.4253], ["O", 0.0158, 0.3288, 0.591], ["Ta", 0.3323, 0.6242, 0.6483], ["Ta", 0.0445, 0.1273, 0.0784], ["Ge", 0.4604, 0.3865, 0.2703], ["O", 0.4353, 0.8319, 0.4737], ["O", 0.8736, 0.0814, 0.2323], ["O", 0.7379, 0.8287, 0.9572], ["O", 0.2236, 0.8919, 0.428], ["O", 0.1894, 0.7106, 0.2887], ["O", 0.4569, 0.4213, 0.1228], ["O", 0.3276, 0.1796, 0.8072], ["Ta", 0.7196, 0.3187, 0.3889], ["Ta", 0.4297, 0.8899, 0.7943], ["O", 0.8674, 0.8728, 0.538], ["Ta", 0.0302, 0.7003, 0.3164], ["O", 0.4159, 0.743, 0.2663], ["O", 0.7212, 0.5394, 0.751], ["O", 0.0643, 0.7437, 0.4813], ["O", 0.753, 0.0586, 0.0376], ["O", 0.056, 0.8601, 0.6485], ["O", 0.4559, 0.3443, 0.7637], ["O", 0.3031, 0.646, 0.4929]]}, "structure_after_r2scan": {"lattice_angstrom": [[11.74, -0.065, 0.44], [-0.065, 12.027, -0.345], [0.44, -0.345, 12.126]], "sites_fractional": [["Ge", 0.3652, 0.3476, 0.0505], ["Ta", 0.7287, 0.7251, 0.0512], ["Ge", 0.8273, 0.5739, 0.8098], ["Ta", 0.9374, 0.8851, 0.2162], ["Ta", 0.7586, 0.7979, 0.4407], ["O", 0.3444, 0.3965, 0.3385], ["O", 0.4311, 0.2227, 0.9964], ["Ta", 0.7923, 0.1585, 0.1404], ["O", 0.1326, 0.3567, 0.3857], ["O", 0.976, 0.0477, 0.4517], ["O", 0.7884, 0.3046, 0.2308], ["O", 0.2345, 0.167, 0.4079], ["O", 0.9999, 0.5474, 0.5762], ["Ta", 0.4896, 0.0709, 0.2004], ["O", 0.9016, 0.6848, 0.7509], ["O", 0.3051, 0.4015, 0.9379], ["O", 0.6288, 0.7797, 0.3482], ["O", 0.0089, 0.5324, 0.3527], ["O", 0.0483, 0.9567, 0.1201], ["O", 0.8135, 0.9217, 0.3349], ["O", 0.8223, 0.8272, 0.1286], ["O", 0.6918, 0.6935, 0.5478], ["Ta", 0.6486, 0.9686, 0.9355], ["O", 0.5181, 0.5565, 0.304], ["Ta", 0.817, 0.0434, 0.4707], ["O", 0.5967, 0.1674, 0.6863], ["Ta", 0.0095, 0.4226, 0.4684], ["Ta", 0.0274, 0.6961, 0.6438], ["O", 0.8066, 0.3191, 0.6929], ["O", 0.1657, 0.6691, 0.6969], ["O", 0.8579, 0.7007, 0.3708], ["O", 0.772, 0.6111, 0.9425], ["O", 0.9104, 0.1947, 0.807], ["O", 0.6772, 0.4461, 0.4906], ["O", 0.9966, 0.7309, 0.1871], ["Ta", 0.5626, 0.6907, 0.2408], ["Ta", 0.9643, 0.3276, 0.7439], ["O", 0.1172, 0.1774, 0.2307], ["O", 0.1693, 0.1249, 0.9976], ["O", 0.6496, 0.2491, 0.8725], ["Ta", 0.5087, 0.214, 0.812], ["O", 0.4856, 0.9419, 0.6554], ["O", 0.55, 0.8467, 0.8642], ["O", 0.4003, 0.0809, 0.5343], ["O", 0.1387, 0.0363, 0.5847], ["Ta", 0.0524, 0.9139, 0.5052], ["Ta", 0.7551, 0.1806, 0.7521], ["Ta", 0.6412, 0.5569, 0.5965], ["O", 0.3577, 0.0383, 0.0971], ["O", 0.5707, 0.7478, 0.0929], ["Ta", 0.2473, 0.2746, 0.2903], ["O", 0.6634, 0.9526, 0.4941], ["O", 0.0278, 0.8625, 0.3427], ["Ta", 0.253, 0.1389, 0.5499], ["O", 0.2655, 0.2681, 0.6366], ["O", 0.3745, 0.7467, 0.7427], ["O", 0.7101, 0.6345, 0.1779], ["O", 0.2881, 0.4888, 0.7233], ["O", 0.9377, 0.2093, 0.0668], ["Ta", 0.3016, 0.751, 0.3982], ["Ta", 0.2786, 0.3424, 0.7893], ["O", 0.5602, 0.9826, 0.0764], ["O", 0.4922, 0.9959, 0.3331], ["O", 0.923, 0.4673, 0.818], ["O", 0.7222, 0.0332, 0.8122], ["O", 0.5771, 0.3396, 0.3282], ["Ta", 0.3254, 0.0836, 0.9606], ["O", 0.738, 0.1696, 0.4144], ["Ta", 0.501, 0.9601, 0.4917], ["O", 0.3919, 0.1946, 0.2459], ["O", 0.8073, 0.0997, 0.6131], ["O", 0.4889, 0.0506, 0.8711], ["O", 0.4852, 0.5719, 0.6212], ["O", 0.2482, 0.326, 0.1433], ["O", 0.6307, 0.1463, 0.2022], ["O", 0.2989, 0.948, 0.8748], ["O", 0.1159, 0.3317, 0.8047], ["O", 0.8729, 0.3611, 0.4289], ["O", 0.0234, 0.3265, 0.5948], ["Ta", 0.3253, 0.6212, 0.6586], ["Ta", 0.0518, 0.1161, 0.1112], ["Ge", 0.4766, 0.4191, 0.2707], ["O", 0.4302, 0.8261, 0.4797], ["O", 0.8861, 0.0638, 0.2078], ["O", 0.7374, 0.8444, 0.9478], ["O", 0.2123, 0.8756, 0.4454], ["O", 0.1928, 0.6797, 0.31], ["O", 0.4696, 0.42, 0.1251], ["O", 0.3256, 0.1865, 0.8256], ["Ta", 0.7263, 0.3175, 0.3753], ["Ta", 0.4322, 0.8914, 0.7898], ["O", 0.8664, 0.8845, 0.5259], ["Ta", 0.0301, 0.6821, 0.3257], ["O", 0.4086, 0.7529, 0.2748], ["O", 0.7121, 0.5429, 0.7278], ["O", 0.0439, 0.7342, 0.487], ["O", 0.7494, 0.0775, 0.018], ["O", 0.0361, 0.8566, 0.6502], ["O", 0.4534, 0.3448, 0.7628], ["O", 0.3023, 0.6404, 0.5069]]}, "run_times": ["r²SCAN and HSE06 on the channel's crystal in our DFT code (8 atoms): 26 s on 16 vCPUs (Intel Xeon).", "melt, quench and vibrations of the glass with PET-MAD, 6 runs (100 atoms): 2,168 to 2,248 s each on 4 vCPUs (AMD EPYC).", "r²SCAN relaxation of the glass in our DFT code, 6 runs (100 atoms): 132 to 803 s each on 16 vCPUs (AMD EPYC, Intel Xeon).", "levels of the glass in our DFT code, once with HSE06 and twice with dielectric-dependent PBE0, 6 runs (100 atoms): 270 to 568 s each on 16 vCPUs (AMD EPYC, Intel Xeon).", "melt and quench of the insulator on the channel with PET-MAD, 10 runs (211 atoms): 641 to 1,062 s each on 16 vCPUs (AMD EPYC, Intel Xeon).", "r²SCAN relaxation of the stack in our DFT code, 10 runs (211 atoms): 128 to 222 s each on 16 vCPUs (AMD EPYC, Intel Xeon)."]}